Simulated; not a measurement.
{"formula": "Sc2Ru3Sn", "space_group": "Cmmm", "property": "optical response and colour of a metal", "method": {"name": "r²SCAN", "program": "dft", "known_error": "In our tests on 21 metals, its reflectance near 633 nm missed the measured one by 4 percentage points in the median, but by 19 to 28 in copper, TiN and AuAl₂, and in an earlier test by 38 in VN."}, "notes": ["The spectrum is that of independent particles, without local fields or spin–orbit coupling. The free electrons' damping isn't calculated, but taken as 0.1 eV. The transitions between bands are smeared by 0.1 eV, and their lifetimes, which would smooth peaks and dips, are left out.", "A reflectance is a flat surface's at normal incidence, and the colour is that of its mirror reflection in daylight. They and ε are means over polarisations. The film is free-standing and has that mean ε, and the sunlight is AM1.5G. The sphere is far smaller than the wavelength, and a value for a range is a mean over photon energy. The dip is the lowest clear local minimum from 390 to 750 nm, and its place is only rough.", "The lowest plasmon is taken as the first energy at which ε₁ rises through zero with an ε₂ under 2, or under 5 if that zero is sharp. The strongest peak of energy loss can lie far higher. Over 8 eV ε₁ often grazes zero, so the plasmon can be many eV wide, and another zero could have counted. Its energy hasn't been tested against measurement."], "structure": {"cell": {"a": 4.457, "b": 13.52, "c": 3.238}, "sites": [["Sc", "4i", 0, 0.3346, 0], ["Ru", "2c", 0.5, 0, 0.5], ["Ru", "4j", 0, 0.1655, 0.5], ["Sn", "2a", 0, 0, 0]], "relaxed_in": "r²SCAN", "starting_structure": "a calculated one from the Alexandria database"}, "values": {"unscreened_plasma_energy_of_free_electrons_eV": 4.86, "least_unscreened_plasma_energy_over_polarisations_eV": 4.53, "polarisation_of_plasmon_and_onset": "along c", "lowest_plasmon_eV": 11.7, "interband_onset_eV": null, "reflectance_percent": {"450 nm": 43, "550 nm": 43, "633 nm": 42, "650 nm": 41}, "permittivity_at_633_nm": {"ε1": 8.8, "ε2": 14}, "dip_in_reflectance": {"wavelength_nm": 720, "reflectance_percent": 38}, "interband_ε2": {"0.5 eV": 37, "0.75 eV": 28, "1 eV": 24, "1.25 eV": 13, "1.5 eV": 8.9, "2 eV": 14, "3 eV": 16, "5 eV": 13}, "colour_CIELAB": {"L*": 72, "a*": -1, "b*": 0, "C*": 1}, "sunlight_absorbed_by_an_opaque_piece_percent": 48, "daylight_through_a_10_nm_film_percent": 29, "width_of_hyperbolic_range_eV": 0.0, "absorption_of_a_small_sphere_in_water_um2_per_um3": {"400 to 700 nm": 11, "700 to 1350 nm": 8.9}, "mean_interband_ε2_from_800_to_2500_nm": 21}, "ground_state": {"method": "r²SCAN", "program": "dft", "energy_above_hull_meV_per_atom": 21, "magnetic_order": "none"}, "notes_on_the_results": {"notes": ["The free electrons' plasma energy is 4.86 eV (4.9 along a, 4.5 along b and 5.2 along c). The plasmon is given for light polarised along c, where the crystal conducts best. That polarisation's ε₁ first rises through zero at 1.36 eV, but with an ε₂ of 9.7 that is too damped to count as a plasmon. The lowest zero that is sharp, or has little loss, is the plasmon at 11.70 eV.", "Up to 8 eV, the mean ε₂ of the transitions between bands has a local peak of 20 at 3.8 eV. For light polarised along c, the ε₂ of the transitions between bands is already over 1 at 0.3 eV, the lowest energy that is looked at, so no onset is given. A clear window, in which it stays under 1 just above the plasmon, is looked for only where the plasmon lies under 5 eV.", "At 633 nm, depending on the polarisation, it reflects 43% along a, 39% along b and 45% along c, a contrast of 5 points by the unrounded values.", "Between 0.5 and 5 eV, a small sphere of it in water absorbs with its most prominent peak at 1.44 eV, where its cross-section for each volume is 14 μm² per μm³ and ε is −1.0 + 8.5i for the polarisation that absorbs most. By 5 eV that cross-section has risen further, to 40. The sphere's plasmon needs ε₁ near −3.5 and a small ε₂.", "From 3.91 eV to 4.94 eV, ε₁ is negative for one polarisation and positive for another, and that is the widest of several such stretches. But to count as hyperbolic it has to be larger in size than ε₂ in both, and no such range is 0.05 eV wide. Within that stretch it comes nearest at 4.39 eV, where ε is −2.8 + 17i along a, 2.6 + 15i along b and −1.1 + 15i along c.", "The remaining notes are on the crystal's structure and ground state.", "The crystal lies 21 meV per atom above another structure of this formula, one built by analogy with a form of PaSc₂Ru₃, in space group P-3m1."]}, "run_times": {"this_property": ["r²SCAN single point with independent-particle optics (6 atoms, 660 k-points, 330-point k-mesh for the optics, 98 bands, k·p interpolation between the k-points): 68 s on 4 vCPUs (Intel Xeon)."]}}